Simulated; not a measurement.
{"formula": "Sn3W(PO4)6", "space_group": "R3", "property": "lattice thermal conductivity", "of": {"temperature_K": 600}, "method": {"name": "the phonons' Boltzmann equation with three-phonon, four-phonon and isotope scattering, and wave-like tunnelling between branches, on forces from r²SCAN", "program": "The DFT code, phono3py 4.13 and FourPhonon 1.3, with our own scripts for the force constants", "known_error": "In our tests near 300 K, some in PBEsol, crystals that were too anharmonic for this method or had imaginary modes came out at 0.3 to 4 times the measured value."}, "notes": ["The crystal is taken as perfectly ordered, and any mixing of its elements on one kind of site, as in a solid solution, would usually lower the conductivity, and greatly if their masses differ widely.", "An element's sites are numbered in the order in which the structure lists them.", "Wavevectors q are in the reciprocal axes of the conventional cell.", "The values leave out spin–orbit coupling.", "The remaining notes are on the crystal's structure and ground state.", "In a wide-gap oxide of Ti, V, Nb, Ta, Mo or W, the gap in r²SCAN is typically 0 to 15% below the measured edge of absorption, by our tests.", "With spin–orbit coupling a gap in r²SCAN is usually too narrow, so it needn't be nearer the real one than the gap without."], "caution": "Some of these results are doubtful; see the notes after them.", "values": {"conductivity_W_per_m_K": null}, "structure": {"cell": {"a": 8.501, "c": 22.473}, "sites": [["Sn", "3a", 0, 0, 0], ["Sn", "3a", 0, 0, 0.2136], ["Sn", "3a", 0, 0, 0.5054], ["W", "3a", 0, 0, 0.7152], ["P", "9b", 0.0466, 0.3797, 0.2737], ["P", "9b", 0.0533, 0.6702, 0.7756], ["O", "9b", 0.0072, 0.8092, 0.0507], ["O", "9b", 0.026, 0.2052, 0.9491], ["O", "9b", 0.0723, 0.2211, 0.5568], ["O", "9b", 0.0873, 0.2262, 0.2645], ["O", "9b", 0.1528, 0.4825, 0.3319], ["O", "9b", 0.1555, 0.6709, 0.4309], ["O", "9b", 0.1772, 0.7284, 0.1207], ["O", "9b", 0.1879, 0.7442, 0.8269]], "relaxed_in": "r²SCAN", "starting_structure": "a calculated one from the Alexandria database"}, "ground_state": {"method": "r²SCAN", "program": "dft", "energy_above_hull_meV_per_atom": 5, "magnetic_order": "none"}, "notes_on_the_results": {"notes": ["The conductivity isn't settled, since the calculation gives its phonons a mean width of 9.6% of their frequencies, which is too wide for the method, whose limit is 8%. That width may be the method's error, since the crystal has stiff bonds, with phonons up to 1285 cm⁻¹, and where such bonds swing, as in a molecular ion, this method can overstate four-phonon scattering. Without four-phonon scattering, whose calculated rates are unsure once they are so high, the mean width would be 4.3%. The fitted force constants give no imaginary phonon.", "The solution itself came to 0.98 W/(m K), as a mean over directions. That and the figures below may be far off, and count as no values. In our tests, crystals that were too anharmonic mostly came out at 0.4 to 0.9 times their measured conductivities, but CuI at 4 times. The force constants were fitted to the forces in 92 randomly displaced supercells, with Born charges found by perturbation theory with r²SCAN.", "By direction, the solution came to 0.99 W/(m K) in the plane of a and b, and 0.97 along c.", "The heat capacity is 2.57 MJ/(m³ K). In displacements as large as classical thermal motion's, the cubic forces are 18% of the harmonic ones. The strongest bonds set that figure, which says little of a loosely held atom. Over all the modes, most of which carry little heat, the phonons' widths are on average 9.6% of their frequencies, and would be 4.3% without four-phonon scattering. Four-phonon collisions make 47% of the scattering of those that carry the heat.", "Half of the heat is carried by phonons below 75 cm⁻¹, and nine tenths below 354, in a spectrum that reaches 1285 and whose widest gap runs from 656 to 873. Half is carried by free paths of over 1.0 nm, in modes that hold 1.4% of the heat capacity. Half is carried by phonons that are faster than 1.8 km/s, and half by those that live longer than 0.48 ps. These medians follow whichever modes still carry the heat, so more scattering can raise them.", "By frequency, in steps of 100 cm⁻¹ from zero, the shares of the heat are 58, 21, 6, 8, 1 and 2%, with 4% above 600. By branch, counted from the lowest at each wavevector, the first 6 carry 11, 29, 9, 2, 3 and 3%, and the other 96 together 44%.", "These are the 8 modes with the largest shares of the heat on this mesh of 225 wavevectors, each with its number of equivalent wavevectors, its frequency, speed and lifetime, and their joint share: branch 2 at q = (1/5, 0, 0), ×6, 32 cm⁻¹, 3.6 km/s, 3.2 ps, 9.8%; branch 2 at q = (0, 1/5, 1/3), ×6, 33 cm⁻¹, 2.9 km/s, 2.9 ps, 4.8%; branch 2 at q = (1/5, 0, 1/3), ×6, 37 cm⁻¹, 3.3 km/s, 2.0 ps, 4.5%; branch 3 at q = (1/5, 0, 0), ×6, 48 cm⁻¹, 4.8 km/s, 0.47 ps, 2.7%; branch 3 at q = (0, 0, 1/3), ×2, 22 cm⁻¹, 4.3 km/s, 3.0 ps, 2.2%; branch 1 at q = (0, 1/5, 1/3), ×6, 28 cm⁻¹, 2.7 km/s, 1.5 ps, 2.1%; branch 2 at q = (0, 1/5, 2/3), ×6, 41 cm⁻¹, 2.6 km/s, 1.6 ps, 1.6%; branch 1 at q = (0, 0, 1/3), ×2, 16 cm⁻¹, 3.3 km/s, 3.2 ps, 1.4%. The modes nearest Γ also stand for the longer waves that the mesh misses, so their shares, and those of the lowest frequencies, depend on the mesh. The four-phonon rates are sampled at random, so the lifetime and share of a mode that is scattered mostly that way can be far off.", "It would be 31% higher without four-phonon scattering, the same with one isotope of each element, and the same by relaxation times, which treat every collision as resisting the flow. Tunnelling between modes gives 79% of it, or 0.78 W/(m K), which is left out of the shares of the heat above. Our own correction for the longest sound waves, which phono3py's mesh samples poorly, gives 3% of the conductivity. In grains of 100 nm, whose walls scatter every phonon, it is 0.97 W/(m K), or 99% as much. That includes 0.78 W/(m K) of tunnelling, which was calculated again with the walls' scattering added to the modes' widths. Of the heat in those grains, tunnelling aside, half is carried below 80 cm⁻¹ and nine tenths below 357, and the lowest three branches carry 47%. Tunnelling isn't calculated again for the mean values without four-phonon scattering and with one isotope of each element, but is held at 0.78 W/(m K).", "By the fitted force constants, the lowest optical mode at Γ is 63 cm⁻¹, with 85% of its kinetic energy on O (23% on O8 and 17% on O1); and the lowest mode of the waves that double the cell, at q = (1/2, 0, 1/2), is 45 cm⁻¹, with 60% of its kinetic energy on O (16% on O1), 22% on Sn (12% on Sn3) and 13% on P. A mode can be low because its atoms are heavy, so these shares needn't show which atom is held most loosely.", "At 600 K its phonons are strongly damped. Heat then also shifts their frequencies, which is left out, and can change the value by a third or more. The widths and the four-phonon share may be too high, and the conductivity too low, since the crystal has stiff bonds, with phonons up to 1285 cm⁻¹, and where such bonds swing, as in a molecular ion, this method can overstate four-phonon scattering.", "A separate calculation of its harmonic spectrum, by frozen waves, found no imaginary mode at its own wavevectors."]}, "run_times": {"this_property": ["Drawing of randomly displaced supercells: 5 s on 4 vCPUs (AMD EPYC).", "r²SCAN single point, 96 runs: from 5 s (102 atoms, 2 k-points) to 59 s (170 atoms, 4 k-points) on 16 vCPUs, summing to 29 min.", "r²SCAN DFPT permittivity and Born charges with their ground state (34 atoms, 25 k-points, further k-points of its own for the field's response): 14 s on 16 vCPUs (AMD EPYC).", "phono3py and FourPhonon, phonon Boltzmann transport with three-phonon scattering and randomly sampled four-phonon processes, after a fit of force constants to given forces (34 atoms, 225 three-phonon q-points): 24 min on 16 vCPUs (AMD EPYC).", "Together these used 14 vCPU-hours."]}}